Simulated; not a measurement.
{"formula": "Sc3Ni8Rh", "space_group": "R3m", "property": "barrier to an atom's migration", "of": {"atom": "Ni", "mechanism": "vacancy", "path": "the easiest that leads in all three directions"}, "method": {"name": "r²SCAN in a supercell, on paths from nudged elastic bands in the learned potential PET-OMat", "program": "The DFT code, with UPET 0.3.1 and ASE 3.30 for the paths", "known_error": ""}, "notes": ["The barrier is the least energy, above the lowest form of one isolated vacancy, at which the hops that were found join into one network in three directions. The energy to make the vacancy, its binding to other defects, and zero-point motion are left out.", "The supercell has 48 atoms and repeats every 9.6 Å, with the crystal's lattice held. The vacancy is neutral, since the crystal is a metal.", "The potential's own figures and the size corrections come from structures that the learned potential PET-OMat relaxed and DFT didn't. The potential was trained on PBE.", "Each energy has its own size correction, for the strain between the defect and its periodic copies, which the potential finds in a cell of 288 atoms.", "For such a defect a potential can be much farther from DFT than for a simple ion in a salt. PET-OMat takes no spins as input, and learned mostly from parallel ones.", "An element's sites are numbered in the order in which the structure lists them.", "The search follows a limited number of forms and hops, and can miss a lower path.", "Fixed settings of the search for hops, unless a run says otherwise: BFGS relaxes the defect's forms to 0.015 eV/Å or for 150 steps, whichever comes first. Each hop is first relaxed halfway along, in up to 5 of the roomiest ways past the atoms in between. Only hops that may bear on a barrier, and a few more, get a band, by one of those ways. Another way gets one only if its middle lies below that band's top, so a lower way can be missed. A band starts with 5 to 9 images between its ends, and has springs of 1 eV/Å² and the improved tangent. FIRE moves it to 0.3 eV/Å or for 25 steps, and then, with its top image climbing and looser limits for the others, to 0.04 eV/Å or for 80 steps. A band that passes a resting place is split there. A top image that hasn't settled is then moved on its own, by BFGS. A hop is given up if its ends relax to other places, if over 0.12 eV/Å is left on its top image, or if an atom jumps over 2.2 Å between images. In a larger cell BFGS relaxes each form and saddle to 0.01 eV/Å or for 110 steps, with a saddle kept from moving along its unstable mode, or along its band if none is found. It counts as lost there if its fastest atom's distance to one of its 4 nearest neighbours changes by over 0.3 Å. Any band still running 120 minutes into the search is stopped, and so is any relaxation at 180 minutes.", "Fixed settings of the denser bands in PET-OMat: up to 12 hops that still have no saddle, and may decide the easiest path or the barrier that was asked for, get such bands from two starts, and keep the lower. Those have 7 to 35 images between their ends, whatever number the run has set, and springs of 5 eV/Å². FIRE moves them whole for up to 250 steps, and only then do their top images climb, by BFGS. They are given up 220 minutes into the search, and in this potential the search's other two limits on time are 180 minutes longer than usual.", "Fixed settings of DFT's correction of a hop: it takes up to 10 quasi-Newton steps, which start from the potential's force constants and move no atom over 0.2 Å. They end once the next is predicted to change the energy by under 0.02 eV, or 0.06 after the last that is allowed, and that change is added. A saddle whose first forces reach 0.15 eV/Å (rms) is also tested by a step off it, if any step is left."], "caution": "The crystal's structure or ground state is in some doubt; see the notes after the results.", "structure": {"cell": {"a": 4.786, "c": 23.528}, "sites": [["Sc", "3a", 0, 0, 0], ["Sc", "3a", 0, 0, 0.1312], ["Sc", "3a", 0, 0, 0.5183], ["Ni", "3a", 0, 0, 0.3198], ["Ni", "3a", 0, 0, 0.8198], ["Ni", "9b", 0.1667, 0.8333, 0.403], ["Ni", "9b", 0.1687, 0.8313, 0.9031], ["Rh", "3a", 0, 0, 0.637]], "relaxed_in": "r²SCAN", "starting_structure": "a calculated one from the Alexandria database"}, "values": {"barrier_in_all_three_directions_eV": 1.43, "hops_calculated_in_DFT": [{"between": "Ni3 and Ni2", "length_Å": 2.4, "direction": "along ⟨2 −2 1⟩", "saddle_above_the_lowest_form_eV": 1.39}, {"between": "Ni4 and Ni2", "length_Å": 2.41, "direction": "along ⟨2 −2 1⟩", "saddle_above_the_lowest_form_eV": 1.43}], "neighbours_of_the_moving_atom": {"at_the_limiting_saddle": "2 Ni at 2.35 Å and 3 Sc at 2.52 Å", "nearest_other_atom_there": "Ni at 2.83 Å", "nearest_Ni_there_had_they_not_moved": "2.26 Å", "nearest_Ni_when_it_is_on_its_lattice_site": "6 at 2.40 Å"}, "size_correction_in_the_barrier_eV": 0.01, "by_the_learned_potential_alone": {"barrier_in_all_three_directions_eV": 1.27, "energies_along_the_limiting_hop_without_size_correction_eV": [0.14, 0.4, 0.96, 1.26, 1.07, 0.66, 0.43], "limiting_hop_bows_by_Å": 0.2}}, "ground_state": {"method": "r²SCAN", "program": "dft", "energy_above_hull_meV_per_atom": 34, "magnetic_order": "ferromagnetic"}, "notes_on_the_results": {"notes": ["As the potential relaxes it, without DFT, the vacancy is lowest at Ni1. It is 0.15 eV higher at Ni4, 0.32 eV higher at Ni3 and 0.45 eV higher at Ni2.", "For the vacancy, DFT's energy is that of a structure which the potential relaxed and DFT didn't, since DFT's forces on it were already small. The path also needs 2 other kinds of hop, with lower saddles, which this calculation left to the potential. Only hops between Ni's own sites were tried, though in an alloy a path through another element's may be lower.", "The supercell's net moment is 10.0 μB with the vacancy at rest, and 9.7 at the saddle, where the moving Ni has 0.4. Each was started from one pattern of spins, and other states of the spins or orbitals, which weren't searched, could shift the barrier.", "On the potential's vacancy and saddle, r²SCAN found forces of 0.08 eV/Å (rms). Relaxing the saddle in r²SCAN moved atoms by up to 0.08 Å. That took 1 step for the saddle.", "Of 8 candidate hops, the potential has a finished band for each. With no correction for the cell's size, it has the limiting hop's top at 1.26 eV. The lowest hops that this calculation left to the potential are one from Ni1 to Ni4, of 2.39 Å along ⟨2 −2 1⟩, with its top at 0.79 eV; one from Ni4 to Ni4, of 2.36 Å along a, at 0.85 eV; one from Ni1 to Ni3, of 2.40 Å along ⟨2 −2 1⟩, at 0.90 eV.", "The easiest path, which crosses the crystal in the ab plane, takes 1.09 eV, by a calculation that rests partly on structures which only the potential relaxed.", "In the supercell the potential has 1.00 eV for the saddle that limits its own easiest path, and on the same structures, with no atom moved, a second potential, MACE-MPA-0, has 0.82 eV.", "The remaining notes are on the crystal's structure and ground state.", "DFT often gives a metal weak moments that the real one lacks, so this one's may not be real.", "The ground state leaves out spin–orbit coupling, which is strong on Rh, and can change or remove the moments, and with them the order and any gap."]}, "run_times": {"this_property": ["The learned potential PET-OMat, relaxations and nudged elastic bands for a vacancy's hops, then single points of the smaller cell in MACE-MPA-0 (47 atoms, at least 8 paths, minima and saddles relaxed again with 287 atoms): 85 s on 16 vCPUs (Intel Xeon).", "The learned potential PET-OMat, finite-difference Hessian to precondition DFT's steps, 3 runs (47 atoms): 28 to 38 s each on 4 vCPUs (AMD EPYC), summing to 95 s.", "r²SCAN single point, 5 runs (47 atoms, 108 k-points, spin-polarised): 1.7 to 5.6 min each on 16 vCPUs (AMD EPYC), summing to 17 min.", "Together these used 5.0 vCPU-hours."]}}